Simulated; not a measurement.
{"formula": "ErBi2O4I", "space_group": "P4/mmm", "property": "lattice thermal conductivity", "of": {"temperature_K": 300}, "method": {"name": "the phonons' Boltzmann equation with three-phonon, four-phonon and isotope scattering, and wave-like tunnelling between branches, on forces from r²SCAN", "program": "Our DFT code, phono3py 4.13 and FourPhonon 1.3, with our own scripts for the force constants", "known_error": "In our test of r²SCAN near 300 K on 44 crystals that are bonded in three dimensions, it lay typically 13% above single crystals' measured values and 50% above polycrystals', and one in ten was off by a factor of 2."}, "notes": ["The conductivity is a mean over directions, for the perfect lattice as it is at 0 K, whether or not that survives to this temperature.", "The force constants were fitted to the forces in 90 randomly displaced supercells, with Born charges found by perturbation theory in our DFT code with r²SCAN.", "The strongest bonds set the cubic forces' share, which says little of a loosely held atom.", "The carriers' medians are weighted by the heat that each mode carries, and that of the free path needn't be the product of the other two. These medians follow whichever modes still carry the heat, so more scattering can raise them.", "The carriers' speed along a direction is only its part that way, and the figures that name no direction are of the mean.", "Branches are counted from the lowest at each wavevector.", "The phonons' mesh has 1,125 wavevectors, and a listed mode's share of the heat is that of all its equivalent wavevectors together. The modes nearest Γ also stand for the longer waves that the mesh misses, so their shares, and those of the lowest frequencies, depend on the mesh.", "Tunnelling between branches is in the conductivity, and is left out of the shares of the heat and of the medians.", "The 4f levels of Er, which scatter phonons and hold heat in a real crystal, are left out.", "Wavevectors q are in the reciprocal axes of the conventional cell.", "The vibrations are calculated without spin–orbit coupling, which can shift them with such heavy atoms.", "Our tests of these vibrations against measurement had no crystal with a partly filled 4f shell in the core.", "The remaining notes are on the crystal's structure and ground state.", "Er is calculated as trivalent, with its 4f electrons held in the core, so their moment and levels are left out. Its PAW file is pslibrary's, regenerated with an added f projector that was set by agreement with VASP.", "The gap in r²SCAN is typically 20 to 30% too narrow, by our tests.", "With spin–orbit coupling a gap in r²SCAN is usually too narrow, so it needn't be nearer the real one than the gap without.", "The ground state's values with spin–orbit coupling are our DFT code's without it, plus the changes that VASP finds in r²SCAN, since our DFT code can't add it with our PAW files that hold 4f electrons in the core."], "caution": "The crystal's structure or ground state is in some doubt; see the notes after the results.", "values": {"conductivity_W_per_m_K": 5.3, "conductivity_by_axis_W_per_m_K": {"a": 7.2, "b": 7.2, "c": 1.3}, "isotopically_pure_conductivity_W_per_m_K": 5.3, "conductivity_in_100_nm_grains_W_per_m_K": 4.0, "conductivity_by_axis_within_one_100_nm_grain_W_per_m_K": {"a": 5.6, "b": 5.6, "c": 0.8}, "frequency_below_which_heat_is_carried_in_100_nm_grains_cm-1": {"50%": 74, "90%": 314}, "percent_of_heat_by_the_lowest_three_branches_in_100_nm_grains": 44, "lattice_thermal_diffusivity_mm2_per_s": 2.7, "isochoric_heat_capacity_MJ_per_m3_K": 1.95, "heat_carriers": {"median_free_path_nm": 18, "median_speed_km_per_s": 1.9, "median_lifetime_ps": 10, "percent_of_heat_capacity_that_carries_half_the_heat": 4.2}, "heat_carriers_along_the_best_direction": {"median_speed_km_per_s": 1.7, "median_lifetime_ps": 9.6, "percent_of_heat_capacity_that_carries_half_the_heat": 2.9}, "heat_carriers_along_the_worst_direction": {"median_speed_km_per_s": 1.6, "median_lifetime_ps": 42, "percent_of_heat_capacity_that_carries_half_the_heat": 0.14}, "frequency_below_which_heat_is_carried_cm-1": {"50%": 64, "90%": 287}, "percent_of_heat_by_frequency_cm-1": {"0 to 50": 41, "50 to 100": 39, "100 to 150": 7, "150 to 200": 1, "200 to 250": 1, "250 to 300": 4, "300 to 350": 5, "over 350": 4}, "percent_of_heat_by_branch": {"1": 14, "2": 24, "3": 17, "4": 6, "5": 6, "6": 6, "7 to 24": 27}, "modes_that_carry_the_most_heat": [{"branch": 2, "at": "q = (1/15, 0, 0)", "equivalent_wavevectors": 4, "frequency_cm-1": 17, "speed_km_per_s": 2.9, "lifetime_ps": 120, "percent_of_heat": 3.5}, {"branch": 3, "at": "q = (1/15, 0, 0)", "equivalent_wavevectors": 4, "frequency_cm-1": 25, "speed_km_per_s": 4.3, "lifetime_ps": 50, "percent_of_heat": 3.1}, {"branch": 1, "at": "q = (1/15, 0, 1/5)", "equivalent_wavevectors": 8, "frequency_cm-1": 19, "speed_km_per_s": 2.0, "lifetime_ps": 90, "percent_of_heat": 2.4}, {"branch": 2, "at": "q = (1/15, 1/15, 0)", "equivalent_wavevectors": 4, "frequency_cm-1": 18, "speed_km_per_s": 2.2, "lifetime_ps": 120, "percent_of_heat": 1.8}, {"branch": 2, "at": "q = (1/15, 0, 1/5)", "equivalent_wavevectors": 8, "frequency_cm-1": 21, "speed_km_per_s": 2.5, "lifetime_ps": 40, "percent_of_heat": 1.7}, {"branch": 3, "at": "q = (1/15, 1/15, 0)", "equivalent_wavevectors": 4, "frequency_cm-1": 38, "speed_km_per_s": 4.2, "lifetime_ps": 32, "percent_of_heat": 1.7}, {"branch": 3, "at": "q = (1/15, 0, 1/5)", "equivalent_wavevectors": 8, "frequency_cm-1": 30, "speed_km_per_s": 3.4, "lifetime_ps": 21, "percent_of_heat": 1.6}, {"branch": 2, "at": "q = (2/15, 1/15, 1/5)", "equivalent_wavevectors": 16, "frequency_cm-1": 33, "speed_km_per_s": 2.4, "lifetime_ps": 27, "percent_of_heat": 1.4}], "heat_capacity_weighted_anharmonic_linewidth_percent_of_frequency": 3.2, "cubic_forces_at_classical_thermal_displacements_percent_of_harmonic": 15, "four_phonon_percent_of_heat_carrying_phonons_scattering": 12, "tunnelling_percent_of_conductivity": 4}, "structure": {"cell": {"a": 3.889, "c": 9.667}, "sites": [["Er", "1a", 0, 0, 0], ["Bi", "2h", 0.5, 0.5, 0.2532], ["O", "4i", 0, 0.5, 0.1394], ["I", "1b", 0, 0, 0.5]], "relaxed_in": "r²SCAN", "starting_structure": "a measured one from the Crystallography Open Database"}, "ground_state": {"method": "r²SCAN", "program": "our DFT code", "energy_above_hull_meV_per_atom": 0, "magnetic_order_without_4f_moments": "none"}, "notes_on_the_results": {"notes": ["The conductivity would be 20% higher without four-phonon scattering, and 1% lower in the relaxation-time approximation.", "Our own correction for the longest sound waves, which phono3py's mesh samples poorly, gives 7% of the conductivity.", "The grains' walls are taken to scatter every phonon. The conductivity in grains includes 0.22 W/(m K) of tunnelling, which was calculated again with the walls' scattering added to the modes' widths. The values by axis within one grain include tunnelling.", "Tunnelling isn't calculated again for the mean values without four-phonon scattering and with one isotope of each element, but is held at 0.22 W/(m K).", "By the fitted force constants, the lowest optical mode at Γ is 58 cm⁻¹, moving the atoms mostly perpendicular to c, with 83% of its kinetic energy on I and 13% on Bi; and the lowest mode of the waves that double the cell, at Z, is 24 cm⁻¹, moving the atoms mostly perpendicular to c, with 66% of its kinetic energy on Bi and 25% on Er. Under 40 cm⁻¹ the fit can be off by tens of cm⁻¹, and can hide a weak instability. A mode can be low because its atoms are heavy, so these shares needn't show which atom is held most loosely.", "A separate calculation of its harmonic spectrum, by frozen waves, found no imaginary mode at its own wavevectors.", "The remaining notes are on the crystal's structure and ground state.", "The ground state's band edges weren't searched for again with spin–orbit coupling, so its gap with that may be too wide."]}, "run_times": {"this_property": ["Drawing of randomly displaced supercells: 1 s on 4 vCPUs (AMD EPYC).", "Our DFT code, r²SCAN single point, 64 runs: from 13 s (24 atoms, 12 k-points) to 39 s (40 atoms, 2×2×2 k-mesh) on 4 vCPUs (AMD EPYC), summing to 30 min.", "Our DFT code, r²SCAN single point, 30 runs: from 8 s (40 atoms, 10 k-points) to 29 s (40 atoms, 3×3×3 k-mesh) on 16 vCPUs (AMD EPYC), summing to 7.0 min.", "Our DFT code, r²SCAN DFPT permittivity and Born charges with their ground state (8 atoms, 100 k-points, 400-point k-mesh for the field's response in a reduced basis, 864-point k-mesh for the sum of the electric susceptibility): 2.1 min on 4 vCPUs (AMD EPYC).", "phono3py and FourPhonon, phonon Boltzmann transport with three-phonon scattering and randomly sampled four-phonon processes, after a fit of force constants to given forces (8 atoms, 1,125 three-phonon q-points): 1.9 min on 16 vCPUs (Intel Xeon).", "Together these used 4.5 vCPU-hours."]}}